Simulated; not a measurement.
{"formula": "NaIn(CO3)2", "space_group": "R-3", "property": "spin–orbit splittings at the band edges", "method": {"name": "r²SCAN with spin–orbit coupling", "program": "dft", "known_error": "In our tests on 11 semiconductors with no atom heavier than tellurium, r²SCAN's split-off energies were typically 5% under the measured ones (in Carrier and Wei, arXiv:cond-mat/0403409), while its gaps are usually too narrow, and its spin splittings have had only one test against measurement (Sakano et al., arXiv:1205.3005)."}, "notes": ["The bands, and so the gap, were made self-consistent with spin–orbit coupling, with no atom moved.", "The crystal has an inversion, which with time reversal keeps every level twofold, so no band's spins are split.", "Coordinates of k are in the reciprocal axes of the conventional cell.", "The remaining notes are on the crystal's structure and ground state.", "The gap in r²SCAN is typically 20 to 30% too narrow, by our tests."], "values": {"r²SCAN_gap_without_the_coupling_eV": 4.22, "r²SCAN_gap_with_the_coupling_eV": 4.23, "valence_top_at": "near k = (0.13, 0.44, 0.19)", "conduction_bottom_at": "zone-boundary point k = (0, 0, 1.5)", "valence_spin_splitting_meV": 0, "valence_spin_splitting_coefficient_α_eV_Å": 0, "conduction_spin_splitting_meV": 0, "conduction_spin_splitting_coefficient_α_eV_Å": 0}, "structure": {"cell": {"a": 4.867, "c": 16.334}, "sites": [["Na", "3a", 0, 0, 0], ["In", "3b", 0, 0, 0.5], ["C", "6c", 0, 0, 0.2418], ["O", "18f", 0.0143, 0.2708, 0.2428]], "relaxed_in": "r²SCAN", "starting_structure": "a calculated one from the Alexandria database"}, "ground_state": {"method": "r²SCAN", "program": "dft", "energy_above_hull_meV_per_atom": 0, "magnetic_order": "none"}, "notes_on_the_results": {"notes": ["Without the coupling, neither edge is a threefold level that lies clear of the other bands, so no split-off energy is given."]}, "run_times": {"this_property": ["r²SCAN+SOC single point with band energies (10 atoms, 98 k-points, with a search for the band edges over many further k-points): 6 s on 16 vCPUs (AMD EPYC)."]}}